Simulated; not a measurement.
{"formula": "Ta3PdCu", "space_group": "I4mm", "property": "surface energy and work function", "of": {"face": "(1 0 1)", "terminations": ["Pd, with Ta at 0.59 Å beneath it as cut", "Ta, with Cu at 0.64 Å, Ta at 1.25 Å and Ta at 1.94 Å beneath it as cut"]}, "method": {"name": "r²SCAN on a slab", "program": "dft", "known_error": "In our r²SCAN tests, work functions were 0.2 eV too low on average and up to 0.7 (37 faces of 16 crystals), and five elements' mean surface energies within 21% of measurement; compounds' are untested."}, "notes": ["The surface stress is rough: in our test on one face of a metal, it went from 0.8 to 1.9 N/m with the mesh and the thickness.", "The cut breaks 27.8 Ta–Ta (2.81 to 3.28 Å), 11.9 Ta–Pd (2.76 to 3.14 Å), 8.0 Pd–Cu (2.69 Å) and 8.0 Ta–Cu (2.71 Å) bonds per nm², for the two new faces together.", "The slab's two sides differ, so its energy and stress are their means, and any pair of numbers is in the order of the terminations.", "The slab is bare and stoichiometric. A learned potential (PET-OMat) chose its cut and starting positions, from which r²SCAN relaxed it, with its middle held. A reconstruction may have been missed, and no other thickness was tried.", "The values leave out spin–orbit coupling."], "structure": {"cell": {"a": 3.279, "c": 14.979}, "sites": [["Ta", "2a", 0, 0, 0], ["Ta", "2a", 0, 0, 0.2163], ["Ta", "2a", 0, 0, 0.6062], ["Pd", "2a", 0, 0, 0.816], ["Cu", "2a", 0, 0, 0.4069]], "relaxed_in": "r²SCAN", "starting_structure": "a guess, made by putting other elements into another crystal's structure, and relaxing or resizing it with learned potentials", "slab": {"atoms": 25, "thickness_A": 16.0, "surface_cell": {"a": 3.28, "b": 7.84, "gamma": 102.1}}}, "values": {"mean_surface_energy_J_per_m2": 2.71, "work_function_eV": [4.47, 3.65], "mean_tensile_surface_stress_averaged_over_directions_N_per_m": 1.8, "outer_atoms_move_out_from_slab_middle_A": [{"Pd": -0.18}, {"Ta": -0.15}]}, "ground_state": {"method": "r²SCAN", "program": "dft", "energy_above_hull_meV_per_atom": 0, "magnetic_order": "none"}, "notes_on_the_results": {"notes": ["Another cut of this face gives 2.77 J/m², as the mean of its two sides."]}, "run_times": {"this_property": ["The learned potential PET-OMat, first guess at the structure, which DFT may not use (5 atoms): 7 s on 4 vCPUs (AMD EPYC).", "The learned potential PET-OMat, screening and relaxations of candidate slabs, 3 runs (at most 112 atoms): from 26 s (1 face) to 2.4 min (14 faces) on 16 vCPUs, summing to 3.4 min.", "r²SCAN relaxation in a fixed cell, 5 runs (cell with vacuum): from 10 s (10 atoms, 121 k-points, 5 steps) to 6.0 min (60 atoms, 33 k-points, 7 steps) on 16 vCPUs, summing to 11 min.", "r²SCAN single point, 4 runs: from 29 s (10 atoms, 289 k-points, cell with vacuum) to 1.7 min (5 atoms, 2,499 k-points) on 4 vCPUs (AMD EPYC), summing to 4.5 min.", "r²SCAN single point, 5 runs: from 24 s (10 atoms, 1,632 k-points) to 2.4 min (60 atoms, 68 k-points, cell with vacuum) on 16 vCPUs (AMD EPYC), summing to 6.7 min.", "Together these used 5.8 vCPU-hours.", "These runs were for 5 cuts of its faces together."]}}